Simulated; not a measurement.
{"material": "In₀.₅Ga₀.₅P/Hg₀.₄₃₇₅Zn₀.₅₆₂₅S₀.₉₃₇₅Te₀.₀₆₂₅ on Ge(110)", "family": "junctions between semiconductors of different families", "design": {"substrate": "Ge", "face": "110", "first": "In0.5Ga0.5P", "second": "Hg0.4375Zn0.5625S0.9375Te0.0625"}, "junction": "In₀.₅Ga₀.₅P/Hg₀.₄₃₇₅Zn₀.₅₆₂₅S₀.₉₃₇₅Te₀.₀₆₂₅ on Ge(110)", "substrate": "Ge", "face": "110", "method": "VASP. Each layer is strained to the substrate's lattice and relaxed in r²SCAN+rVV10. Its band edges are HSE06's, plus the shift that spin–orbit coupling gives the valence edge in r²SCAN. A superlattice of the two, relaxed in r²SCAN, lines them up. An alloy's conduction edge is the centre of its lowest unfolded valley. Its valence edge comes from the centre of its cell's three top levels, split again by the standard three-band formula, with its parents' calculated splitting under this strain and the cell's own strength of spin–orbit coupling.", "check_against_measurements": {"summary": "Against 14 measured junctions between families, the barrier for holes missed by 0.38 eV on average and by up to 0.75. Ten have germanium or its tin alloy as one side, six of them from one laboratory, and all ten steps came out too large in size. Only two join a III–V to a II–VI, and both came out about 0.2 eV too small. The other two, with silicon and copper chloride, came out 0.6 eV too small, and silicon-rich layers were left out of these rules after that was seen. Ten were measured on (001), where the offset depends on the interface's make-up, and all were calculated on (110). Barriers for electrons missed by 0.34 on average, their changes were no better than predicting none, and the gaps weren't scored.", "properties": {"barrier for holes": {"bar": "missed, with values 0.38 eV off on average against a bar of 0.34, though its error in a change is 0.17 where predicting no change has 0.49", "least_change_taken_as_resolved": "0.65 eV"}}, "failed": {"barrier for electrons": "an error in a change of 0.34 eV, against a bar of 0.17 and 0.33 for predicting no change"}}, "limits": "The atoms are at rest and the interfaces abrupt. Each layer is taken as coherent and uniform, whether or not it could be grown so. This method's gaps are mostly too small, by up to about 0.3 eV in cubic III–V compounds, 0.5 in cubic II–VI ones and 0.9 in ZnO, so it can close a narrow gap that is really open. Real interfaces between families mix and dope each other, which is left out. Against the centre of the top levels in cells of 256 atoms, in r²SCAN without spin–orbit coupling, an alloy's valence edge was mostly within 0.04 eV, but up to 0.12 too low in alloys of very unlike anions, whose highest, partly localised level lay up to 0.18 above it. The small cell also mixes the valleys, so the conduction edge can lie 0.3 eV above the cell's lowest level, and is then uncertain by about 0.1.", "definition": "A barrier is the step in energy that a carrier meets in passing from the first layer into the second, as the mean of the superlattice's two interfaces. For electrons it is the second layer's conduction edge less the first's, and for holes the first layer's valence edge less the second's.", "barriers_eV": {"HSE06": {"electrons": -0.841, "holes": 0.401}, "HSE06 with spin–orbit coupling": {"electrons": -0.841, "holes": 0.36}}, "alignment_as_calculated": "of type II, with electrons in the second layer and holes in the first, whose edges lie 1.10 eV apart, though its smaller barrier is near enough to zero for the method's error to change the type", "first_layer": {"material": "In0.5Ga0.5P", "cell": "one special quasirandom structure of 32 atoms", "unstrained_a_by_Vegards_law_A": 5.66, "mean_strain_in_plane_percent": -0.18, "strain_along_growth_axis_percent": 0.04, "mean_tensile_stress_in_plane_GPa": -0.2, "mean_bond_lengths_A": {"Ga–P": 2.374, "In–P": 2.529}, "band_gap_eV": {"HSE06": 1.97, "HSE06 with spin–orbit coupling": 1.944}, "HSE06_valleys_above_conduction_edge_eV": {"Γ": [0.0], "X": [0.35, 0.35, 0.22], "Δ": [0.38, 0.38, 0.24], "L": [0.31, 0.31, 0.29, 0.29]}, "splitting_of_top_two_valence_bands_from_its_parents_under_this_strain_eV": 0.013, "small_cells_own_highest_level_above_the_valence_edge_eV": 0.016, "structure_before_relaxing": {"cell_A": [[7.99, 0.0, 0.0], [0.0, 11.3, 0.0], [0.0, 0.0, 8.013]], "symbols": ["In", "P", "In", "P", "Ga", "P", "In", "P", "In", "P", "In", "P", "In", "P", "Ga", "P", "Ga", "P", "In", "P", "Ga", "P", "Ga", "P", "In", "P", "Ga", "P", "Ga", "P", "Ga", "P"], "positions_A": [[0.0, 0.0, 1.002], [0.0, 1.412, 3.005], [1.998, 2.825, 3.005], [1.998, 4.238, 1.002], [0.0, 0.0, 5.008], [0.0, 1.412, 7.011], [1.998, 2.825, 7.011], [1.998, 4.238, 5.008], [0.0, 5.65, 1.002], [0.0, 7.062, 3.005], [1.998, 8.475, 3.005], [1.998, 9.888, 1.002], [0.0, 5.65, 5.008], [0.0, 7.062, 7.011], [1.998, 8.475, 7.011], [1.998, 9.888, 5.008], [3.995, 0.0, 1.002], [3.995, 1.412, 3.005], [5.993, 2.825, 3.005], [5.993, 4.238, 1.002], [3.995, 0.0, 5.008], [3.995, 1.412, 7.011], [5.993, 2.825, 7.011], [5.993, 4.238, 5.008], [3.995, 5.65, 1.002], [3.995, 7.062, 3.005], [5.993, 8.475, 3.005], [5.993, 9.888, 1.002], [3.995, 5.65, 5.008], [3.995, 7.062, 7.011], [5.993, 8.475, 7.011], [5.993, 9.888, 5.008]]}, "structure_after_relaxing": {"cell_A": [[7.99, 0.0, 0.0], [0.0, 11.3, 0.0], [0.0, 0.0, 8.008]], "symbols": ["In", "P", "In", "P", "Ga", "P", "In", "P", "In", "P", "In", "P", "In", "P", "Ga", "P", "Ga", "P", "In", "P", "Ga", "P", "Ga", "P", "In", "P", "Ga", "P", "Ga", "P", "Ga", "P"], "positions_A": [[-0.034, -0.051, 0.964], [0.003, 1.293, 3.113], [2.038, 2.772, 3.045], [1.993, 4.236, 1.005], [-0.038, -0.045, 5.041], [-0.108, 1.41, 6.895], [2.033, 2.776, 6.969], [2.108, 4.359, 5.007], [-0.042, 5.705, 0.96], [-0.111, 7.18, 3.0], [2.032, 8.53, 3.038], [2.106, 9.888, 0.894], [-0.036, 5.71, 5.042], [0.004, 7.293, 7.006], [2.037, 8.542, 6.972], [1.995, 9.995, 5.113], [4.034, -0.065, 0.965], [3.998, 1.182, 3.0], [5.957, 2.769, 3.04], [5.991, 4.115, 0.892], [4.027, -0.054, 5.036], [4.1, 1.297, 7.004], [5.953, 2.768, 6.97], [5.885, 4.236, 5.116], [4.032, 5.7, 0.965], [4.104, 7.062, 3.109], [5.954, 8.519, 3.038], [5.887, 9.78, 1.003], [4.036, 5.708, 5.042], [3.999, 7.175, 6.9], [5.961, 8.53, 6.976], [5.988, 9.885, 5.008]]}}, "second_layer": {"material": "Hg0.4375Zn0.5625S0.9375Te0.0625", "cell": "one special quasirandom structure of 32 atoms", "unstrained_a_by_Vegards_law_A": 5.649, "mean_strain_in_plane_percent": 0.02, "strain_along_growth_axis_percent": -0.21, "mean_tensile_stress_in_plane_GPa": 0.3, "mean_bond_lengths_A": {"Hg–S": 2.553, "Hg–Te": 2.728, "Zn–S": 2.351, "Zn–Te": 2.572}, "band_gap_eV": {"HSE06": 1.529, "HSE06 with spin–orbit coupling": 1.463}, "HSE06_valleys_above_conduction_edge_eV": {"Γ": [0.0], "L": [1.51, 1.58, 1.47, 1.47], "X": [2.32, 2.32, 2.25], "Δ": [2.41, 2.41, 2.28]}, "splitting_of_top_two_valence_bands_from_its_parents_under_this_strain_eV": 0.001, "small_cells_own_highest_level_above_the_valence_edge_eV": 0.145, "structure_before_relaxing": {"cell_A": [[7.99, 0.0, 0.0], [0.0, 11.3, 0.0], [0.0, 0.0, 7.988]], "symbols": ["Hg", "S", "Hg", "S", "Hg", "S", "Hg", "S", "Hg", "S", "Hg", "S", "Zn", "S", "Zn", "S", "Hg", "S", "Zn", "S", "Zn", "S", "Zn", "S", "Zn", "S", "Zn", "Te", "Zn", "S", "Zn", "S"], "positions_A": [[0.0, 0.0, 0.999], [0.0, 1.412, 2.996], [1.998, 2.825, 2.996], [1.998, 4.238, 0.999], [0.0, 0.0, 4.993], [0.0, 1.412, 6.99], [1.998, 2.825, 6.99], [1.998, 4.238, 4.993], [0.0, 5.65, 0.999], [0.0, 7.062, 2.996], [1.998, 8.475, 2.996], [1.998, 9.888, 0.999], [0.0, 5.65, 4.993], [0.0, 7.062, 6.99], [1.998, 8.475, 6.99], [1.998, 9.888, 4.993], [3.995, 0.0, 0.999], [3.995, 1.412, 2.996], [5.993, 2.825, 2.996], [5.993, 4.238, 0.999], [3.995, 0.0, 4.993], [3.995, 1.412, 6.99], [5.993, 2.825, 6.99], [5.993, 4.238, 4.993], [3.995, 5.65, 0.999], [3.995, 7.062, 2.996], [5.993, 8.475, 2.996], [5.993, 9.888, 0.999], [3.995, 5.65, 4.993], [3.995, 7.062, 6.99], [5.993, 8.475, 6.99], [5.993, 9.888, 4.993]]}, "structure_after_relaxing": {"cell_A": [[7.99, 0.0, 0.0], [0.0, 11.3, 0.0], [0.0, 0.0, 7.972]], "symbols": ["Hg", "S", "Hg", "S", "Hg", "S", "Hg", "S", "Hg", "S", "Hg", "S", "Zn", "S", "Zn", "S", "Hg", "S", "Zn", "S", "Zn", "S", "Zn", "S", "Zn", "S", "Zn", "Te", "Zn", "S", "Zn", "S"], "positions_A": [[0.019, 0.145, 0.975], [-0.114, 1.594, 3.051], [2.054, 2.913, 3.056], [2.107, 4.412, 1.004], [-0.064, -0.112, 4.992], [-0.109, 1.621, 6.905], [2.077, 2.897, 6.941], [1.994, 4.53, 5.001], [-0.121, 5.689, 0.953], [-0.094, 7.003, 3.153], [2.053, 8.415, 2.952], [1.998, 9.791, 0.833], [-0.047, 5.633, 5.014], [0.02, 7.126, 6.806], [2.045, 8.41, 6.92], [2.13, 9.889, 5.082], [3.997, 0.122, 0.992], [4.119, 1.436, 3.167], [5.956, 2.926, 3.049], [5.831, 4.13, 0.988], [4.027, -0.042, 4.995], [4.142, 1.449, 6.801], [5.961, 2.925, 6.923], [5.979, 4.298, 5.002], [4.051, 5.668, 0.973], [4.104, 6.867, 3.016], [5.954, 8.243, 3.219], [6.015, 9.586, 1.028], [4.024, 5.651, 5.017], [3.985, 6.989, 6.959], [5.956, 8.261, 6.796], [5.832, 9.735, 4.996]]}}, "superlattice_before_relaxing": {"cell_A": [[7.99, 0.0, 0.0], [0.0, 11.3, 0.0], [0.0, 0.0, 31.961]], "symbols": ["In", "P", "In", "P", "Ga", "P", "In", "P", "In", "P", "In", "P", "In", "P", "Ga", "P", "Ga", "P", "In", "P", "Ga", "P", "Ga", "P", "In", "P", "Ga", "P", "Ga", "P", "Ga", "P", "In", "P", "In", "P", "Ga", "P", "In", "P", "In", "P", "In", "P", "In", "P", "Ga", "P", "Ga", "P", "In", "P", "Ga", "P", "Ga", "P", "In", "P", "Ga", "P", "Ga", "P", "Ga", "P", "Hg", "S", "Hg", "S", "Hg", "S", "Hg", "S", "Hg", "S", "Hg", "S", "Zn", "S", "Zn", "S", "Hg", "S", "Zn", "S", "Zn", "S", "Zn", "S", "Zn", "S", "Zn", "Te", "Zn", "S", "Zn", "S", "Hg", "S", "Hg", "S", "Hg", "S", "Hg", "S", "Hg", "S", "Hg", "S", "Zn", "S", "Zn", "S", "Hg", "S", "Zn", "S", "Zn", "S", "Zn", "S", "Zn", "S", "Zn", "Te", "Zn", "S", "Zn", "S"], "positions_A": [[7.957, 11.249, 0.964], [0.003, 1.293, 3.113], [2.038, 2.772, 3.045], [1.993, 4.236, 1.005], [7.952, 11.255, 5.041], [7.883, 1.41, 6.895], [2.033, 2.776, 6.969], [2.108, 4.359, 5.007], [7.948, 5.705, 0.96], [7.88, 7.18, 3.0], [2.032, 8.53, 3.038], [2.106, 9.888, 0.894], [7.955, 5.71, 5.042], [0.004, 7.293, 7.006], [2.037, 8.542, 6.972], [1.995, 9.995, 5.113], [4.034, 11.235, 0.965], [3.998, 1.182, 3.0], [5.957, 2.769, 3.04], [5.991, 4.115, 0.892], [4.027, 11.246, 5.036], [4.1, 1.297, 7.004], [5.953, 2.768, 6.97], [5.885, 4.236, 5.116], [4.032, 5.7, 0.965], [4.104, 7.062, 3.109], [5.954, 8.519, 3.038], [5.887, 9.78, 1.003], [4.036, 5.708, 5.042], [3.999, 7.175, 6.9], [5.961, 8.53, 6.976], [5.988, 9.885, 5.008], [7.957, 11.249, 8.972], [0.003, 1.293, 11.121], [2.038, 2.772, 11.053], [1.993, 4.236, 9.013], [7.952, 11.255, 13.049], [7.883, 1.41, 14.903], [2.033, 2.776, 14.977], [2.108, 4.359, 13.015], [7.948, 5.705, 8.968], [7.88, 7.18, 11.008], [2.032, 8.53, 11.046], [2.106, 9.888, 8.902], [7.955, 5.71, 13.05], [0.004, 7.293, 15.014], [2.037, 8.542, 14.98], [1.995, 9.995, 13.121], [4.034, 11.235, 8.973], [3.998, 1.182, 11.008], [5.957, 2.769, 11.048], [5.991, 4.115, 8.9], [4.027, 11.246, 13.044], [4.1, 1.297, 15.012], [5.953, 2.768, 14.978], [5.885, 4.236, 13.124], [4.032, 5.7, 8.973], [4.104, 7.062, 11.117], [5.954, 8.519, 11.046], [5.887, 9.78, 9.011], [4.036, 5.708, 13.05], [3.999, 7.175, 14.908], [5.961, 8.53, 14.984], [5.988, 9.885, 13.016], [0.019, 0.145, 16.991], [7.877, 1.594, 19.067], [2.054, 2.913, 19.072], [2.107, 4.412, 17.02], [7.927, 11.188, 21.008], [7.881, 1.621, 22.921], [2.077, 2.897, 22.957], [1.994, 4.53, 21.016], [7.87, 5.689, 16.969], [7.896, 7.003, 19.169], [2.053, 8.415, 18.968], [1.998, 9.791, 16.849], [7.943, 5.633, 21.03], [0.02, 7.126, 22.822], [2.045, 8.41, 22.935], [2.13, 9.889, 21.098], [3.997, 0.122, 17.008], [4.119, 1.436, 19.183], [5.956, 2.926, 19.065], [5.831, 4.13, 17.004], [4.027, 11.258, 21.011], [4.142, 1.449, 22.817], [5.961, 2.925, 22.939], [5.979, 4.298, 21.018], [4.051, 5.668, 16.988], [4.104, 6.867, 19.032], [5.954, 8.243, 19.235], [6.015, 9.586, 17.044], [4.024, 5.651, 21.033], [3.985, 6.989, 22.975], [5.956, 8.261, 22.812], [5.832, 9.735, 21.012], [0.019, 0.145, 24.963], [7.877, 1.594, 27.039], [2.054, 2.913, 27.044], [2.107, 4.412, 24.992], [7.927, 11.188, 28.98], [7.881, 1.621, 30.893], [2.077, 2.897, 30.929], [1.994, 4.53, 28.989], [7.87, 5.689, 24.941], [7.896, 7.003, 27.141], [2.053, 8.415, 26.941], [1.998, 9.791, 24.821], [7.943, 5.633, 29.003], [0.02, 7.126, 30.795], [2.045, 8.41, 30.908], [2.13, 9.889, 29.07], [3.997, 0.122, 24.98], [4.119, 1.436, 27.155], [5.956, 2.926, 27.037], [5.831, 4.13, 24.977], [4.027, 11.258, 28.983], [4.142, 1.449, 30.789], [5.961, 2.925, 30.911], [5.979, 4.298, 28.99], [4.051, 5.668, 24.961], [4.104, 6.867, 27.005], [5.954, 8.243, 27.208], [6.015, 9.586, 25.016], [4.024, 5.651, 29.005], [3.985, 6.989, 30.947], [5.956, 8.261, 30.784], [5.832, 9.735, 28.985]]}, "superlattice_after_relaxing": {"cell_A": [[7.99, 0.0, 0.0], [0.0, 11.3, 0.0], [0.0, 0.0, 31.961]], "symbols": ["In", "P", "In", "P", "Ga", "P", "In", "P", "In", "P", "In", "P", "In", "P", "Ga", "P", "Ga", "P", "In", "P", "Ga", "P", "Ga", "P", "In", "P", "Ga", "P", "Ga", "P", "Ga", "P", "In", "P", "In", "P", "Ga", "P", "In", "P", "In", "P", "In", "P", "In", "P", "Ga", "P", "Ga", "P", "In", "P", "Ga", "P", "Ga", "P", "In", "P", "Ga", "P", "Ga", "P", "Ga", "P", "Hg", "S", "Hg", "S", "Hg", "S", "Hg", "S", "Hg", "S", "Hg", "S", "Zn", "S", "Zn", "S", "Hg", "S", "Zn", "S", "Zn", "S", "Zn", "S", "Zn", "S", "Zn", "Te", "Zn", "S", "Zn", "S", "Hg", "S", "Hg", "S", "Hg", "S", "Hg", "S", "Hg", "S", "Hg", "S", "Zn", "S", "Zn", "S", "Hg", "S", "Zn", "S", "Zn", "S", "Zn", "S", "Zn", "S", "Zn", "Te", "Zn", "S", "Zn", "S"], "positions_A": [[7.96, 11.234, 1.009], [-0.007, 1.37, 3.096], [2.035, 2.837, 3.061], [1.984, 4.341, 1.061], [7.945, 11.341, 5.03], [7.877, 1.504, 6.879], [2.025, 2.868, 6.965], [2.106, 4.441, 5.006], [7.906, 5.73, 0.956], [7.873, 7.266, 2.95], [2.023, 8.623, 3.004], [2.092, 9.885, 0.812], [7.951, 5.783, 4.99], [-0.005, 7.368, 6.957], [2.028, 8.62, 6.955], [1.986, 10.073, 5.095], [4.021, 11.201, 0.987], [3.995, 1.249, 2.961], [5.95, 2.855, 2.995], [5.971, 4.154, 0.827], [4.017, 11.327, 5.005], [4.09, 1.39, 6.965], [5.945, 2.858, 6.957], [5.879, 4.312, 5.089], [4.048, 5.729, 1.026], [4.101, 7.166, 3.109], [5.955, 8.614, 3.044], [5.891, 9.786, 0.992], [4.033, 5.789, 5.03], [3.993, 7.252, 6.894], [5.954, 8.609, 6.958], [5.983, 9.972, 5.008], [7.952, 11.337, 8.945], [-0.004, 1.358, 11.105], [2.034, 2.832, 11.022], [1.983, 4.326, 9.006], [7.956, 11.346, 13.054], [7.9, 1.608, 14.83], [2.022, 2.981, 14.905], [2.11, 4.489, 12.92], [7.937, 5.794, 8.929], [7.872, 7.302, 10.947], [2.028, 8.639, 11.051], [2.1, 9.973, 8.887], [7.963, 5.802, 12.954], [0.02, 7.314, 14.944], [2.057, 8.55, 15.014], [1.998, 10.063, 13.175], [4.027, 11.32, 8.916], [3.997, 1.254, 10.95], [5.953, 2.85, 11.058], [5.981, 4.197, 8.902], [4.011, 11.334, 12.986], [4.065, 1.524, 14.823], [5.944, 2.907, 14.962], [5.884, 4.369, 13.112], [4.023, 5.792, 8.982], [4.103, 7.179, 11.117], [5.947, 8.636, 11.01], [5.881, 9.874, 8.974], [4.024, 5.83, 13.054], [3.994, 7.115, 15.027], [5.945, 8.457, 14.841], [5.978, 9.971, 13.001], [0.007, 0.218, 16.821], [7.88, 1.477, 19.066], [2.041, 2.808, 19.069], [2.101, 4.337, 16.999], [7.947, 11.082, 21.001], [7.892, 1.514, 22.922], [2.088, 2.795, 22.97], [2.003, 4.423, 21.021], [7.859, 5.801, 16.853], [7.89, 6.878, 19.206], [2.044, 8.272, 19.011], [2.007, 9.79, 16.968], [7.952, 5.529, 21.079], [0.03, 7.034, 22.861], [2.068, 8.307, 22.953], [2.145, 9.782, 21.115], [3.99, 0.235, 16.884], [4.118, 1.344, 19.215], [5.963, 2.803, 19.101], [5.871, 4.065, 17.024], [4.035, 11.165, 21.039], [4.148, 1.332, 22.869], [5.964, 2.809, 22.961], [5.988, 4.192, 21.043], [4.067, 5.652, 16.922], [4.11, 6.75, 19.038], [5.957, 8.121, 19.265], [5.993, 9.64, 17.156], [4.035, 5.539, 21.044], [4.004, 6.889, 22.983], [5.965, 8.182, 22.849], [5.841, 9.634, 21.033], [0.02, 0.043, 24.962], [7.895, 1.526, 27.025], [2.058, 2.878, 27.095], [2.123, 4.317, 25.006], [7.939, 11.1, 28.91], [7.876, 1.411, 30.934], [2.091, 2.788, 31.145], [1.999, 4.402, 29.104], [7.883, 5.594, 24.977], [7.901, 6.888, 27.193], [2.062, 8.283, 26.919], [2.008, 9.692, 24.83], [7.951, 5.541, 29.071], [-0.012, 7.157, 30.827], [2.041, 8.457, 30.911], [2.132, 9.815, 29.0], [4.003, 0.021, 25.059], [4.115, 1.368, 27.222], [5.961, 2.831, 27.034], [5.845, 4.033, 24.982], [4.033, 11.167, 29.027], [4.142, 1.221, 30.968], [5.969, 2.769, 30.908], [5.983, 4.173, 28.999], [4.072, 5.57, 24.966], [4.115, 6.751, 27.014], [5.957, 8.134, 27.28], [6.022, 9.482, 25.076], [4.028, 5.539, 29.015], [4.004, 7.072, 30.833], [5.952, 8.447, 31.022], [5.844, 9.666, 29.024]]}, "run_times": ["r²SCAN+rVV10 relaxation of a strained layer in VASP, 2 runs (32 atoms): 1,889 to 3,430 s each on 16 vCPUs (AMD EPYC).", "r²SCAN and HSE06 levels of a strained layer in VASP, 2 runs (32 atoms): 1,714 to 1,858 s each on 16 vCPUs (AMD EPYC).", "r²SCAN levels of a strained layer, without and with spin–orbit coupling, in VASP, 2 runs (32 atoms): 525 to 739 s each on 16 vCPUs (AMD EPYC).", "r²SCAN relaxation of the superlattice in VASP (128 atoms): 4,007 s on 60 vCPUs (AMD EPYC)."]}